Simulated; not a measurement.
{"series": "on amorphous InGaZnO₄ with 6.9 OH per nm²: first MEt₃ binds at O–H and loses Et as C₂H₆; and in this step H₂O replaces the grafted group's Et with OH, releasing C₂H₆", "what_changes": "the central atom M", "about": "These values are gathered from the members' own records, and the series may have further members that aren't given here. A pair of members is compared in the methods that have both. The methods disagree on it if two put it in opposite orders, each by more than any stated margin, and it's otherwise too close to tell if one is within that margin. Signs are counted likewise. A percentage is null where the mean size is within the margin. Agreement between methods doesn't show that they're right.", "quantities": [{"quantity": "the barrier from the lowest earlier minimum on the surface to the saddle, in eV", "methods_and_checks": ["Plane-wave PAW DFT on slabs in the DFT code, with no zero-point terms. A learned potential proposed the structures, r²SCAN+rVV10 converged them, and any other method is a single point on those. This sort of step missed our check against measurements. Against 4 measured apparent activation energies, of silanes with silica's OH and of water with Al–CH₃, with zero-point terms added, r²SCAN+rVV10 was off by 0.27 eV on average (31% of their mean size), and too low in 2. On the same structures the error was 0.26 eV (30%) in HSE06-D3(BJ), 0.28 eV (33%) in rev-vdW-DF2, 0.48 eV (56%) in RPBE. Of 5 differences over 0.3 eV between those cases, r²SCAN+rVV10 had the right sign in 3, and was off by 0.45 eV (55%) on average. One reference was measured in supercritical CO₂, and one is our slope through two measured rates. No barrier of a metal precursor, or on a nitride, was checked. As a rough test of energies, one molecule's ligand exchanges in r²SCAN+rVV10 released this share of a whole cycle's measured heat, which includes the film's condensation: 72% for Al₂O₃. RPBE has no dispersion term, so can put a state that dispersion binds, as it does a large adsorbed molecule, far too high. The methods' agreement is therefore also counted without it."], "members": [{"member": "Al", "note": "It lies at whichever site of one amorphous patch its own search chose, so a difference from another member can be that of their sites.", "r²SCAN+rVV10": 0.69, "HSE06-D3(BJ)": 0.83, "rev-vdW-DF2": 0.71, "RPBE": 0.85}, {"member": "Ga", "note": "Its own record lists a doubt. It lies at whichever site of one amorphous patch its own search chose, so a difference from another member can be that of their sites.", "r²SCAN+rVV10": 1.25, "HSE06-D3(BJ)": 1.35, "rev-vdW-DF2": 1.2, "RPBE": 1.17, "ωB97M-V": 1.46}], "agreement": {"margin": 0.03, "all methods but RPBE": {"on_each_member's_sign": {"agree": 2, "disagree": 0}, "on_each_pair's_order": {"agree": 1, "disagree": 0}}, "all methods": {"on_each_member's_sign": {"agree": 2, "disagree": 0}, "on_each_pair's_order": {"agree": 1, "disagree": 0}}, "HSE06-D3(BJ) against r²SCAN+rVV10": {"on_each_member's_sign": {"agree": 2, "disagree": 0}, "on_each_pair's_order": {"agree": 1, "disagree": 0}, "mean_difference": 0.12, "mean_absolute_difference_as_percent_of_the_mean_size": 12.4, "mean_absolute_difference_in_changes_between_members_as_percent_of_their_mean_size": 7.1}, "rev-vdW-DF2 against r²SCAN+rVV10": {"on_each_member's_sign": {"agree": 2, "disagree": 0}, "on_each_pair's_order": {"agree": 1, "disagree": 0}, "mean_difference": -0.015, "mean_absolute_difference_as_percent_of_the_mean_size": 3.6, "mean_absolute_difference_in_changes_between_members_as_percent_of_their_mean_size": 12.5}, "RPBE against r²SCAN+rVV10": {"on_each_member's_sign": {"agree": 2, "disagree": 0}, "on_each_pair's_order": {"agree": 1, "disagree": 0}, "mean_difference": 0.04, "mean_absolute_difference_as_percent_of_the_mean_size": 12.4, "mean_absolute_difference_in_changes_between_members_as_percent_of_their_mean_size": 42.9}}}, {"quantity": "the largest rise on the whole way from the reactants to the products, any desorption included, in eV", "methods_and_checks": ["Plane-wave PAW DFT on slabs in the DFT code, with no zero-point terms. A learned potential proposed the structures, r²SCAN+rVV10 converged them, and any other method is a single point on those. This sort of step missed our check against measurements. Against 4 measured apparent activation energies, of silanes with silica's OH and of water with Al–CH₃, with zero-point terms added, r²SCAN+rVV10 was off by 0.27 eV on average (31% of their mean size), and too low in 2. On the same structures the error was 0.26 eV (30%) in HSE06-D3(BJ), 0.28 eV (33%) in rev-vdW-DF2, 0.48 eV (56%) in RPBE. Of 5 differences over 0.3 eV between those cases, r²SCAN+rVV10 had the right sign in 3, and was off by 0.45 eV (55%) on average. One reference was measured in supercritical CO₂, and one is our slope through two measured rates. No barrier of a metal precursor, or on a nitride, was checked. As a rough test of energies, one molecule's ligand exchanges in r²SCAN+rVV10 released this share of a whole cycle's measured heat, which includes the film's condensation: 72% for Al₂O₃. RPBE has no dispersion term, so can put a state that dispersion binds, as it does a large adsorbed molecule, far too high. The methods' agreement is therefore also counted without it."], "members": [{"member": "Al", "note": "It lies at whichever site of one amorphous patch its own search chose, so a difference from another member can be that of their sites.", "r²SCAN+rVV10": 0.69, "HSE06-D3(BJ)": 0.83, "rev-vdW-DF2": 0.71, "RPBE": 0.85}, {"member": "Ga", "note": "Its own record lists a doubt. It lies at whichever site of one amorphous patch its own search chose, so a difference from another member can be that of their sites.", "r²SCAN+rVV10": 1.25, "HSE06-D3(BJ)": 1.35, "rev-vdW-DF2": 1.2, "RPBE": 1.17, "ωB97M-V": 1.46}], "agreement": {"margin": 0.03, "all methods but RPBE": {"on_each_member's_sign": {"agree": 2, "disagree": 0}, "on_each_pair's_order": {"agree": 1, "disagree": 0}}, "all methods": {"on_each_member's_sign": {"agree": 2, "disagree": 0}, "on_each_pair's_order": {"agree": 1, "disagree": 0}}, "HSE06-D3(BJ) against r²SCAN+rVV10": {"on_each_member's_sign": {"agree": 2, "disagree": 0}, "on_each_pair's_order": {"agree": 1, "disagree": 0}, "mean_difference": 0.12, "mean_absolute_difference_as_percent_of_the_mean_size": 12.4, "mean_absolute_difference_in_changes_between_members_as_percent_of_their_mean_size": 7.1}, "rev-vdW-DF2 against r²SCAN+rVV10": {"on_each_member's_sign": {"agree": 2, "disagree": 0}, "on_each_pair's_order": {"agree": 1, "disagree": 0}, "mean_difference": -0.015, "mean_absolute_difference_as_percent_of_the_mean_size": 3.6, "mean_absolute_difference_in_changes_between_members_as_percent_of_their_mean_size": 12.5}, "RPBE against r²SCAN+rVV10": {"on_each_member's_sign": {"agree": 2, "disagree": 0}, "on_each_pair's_order": {"agree": 1, "disagree": 0}, "mean_difference": 0.04, "mean_absolute_difference_as_percent_of_the_mean_size": 12.4, "mean_absolute_difference_in_changes_between_members_as_percent_of_their_mean_size": 42.9}}}, {"quantity": "the saddle's energy from the gas, in eV", "methods_and_checks": ["Plane-wave PAW DFT on slabs in the DFT code, with no zero-point terms. A learned potential proposed the structures, r²SCAN+rVV10 converged them, and any other method is a single point on those. This sort of step missed our check against measurements. Against 4 measured apparent activation energies, of silanes with silica's OH and of water with Al–CH₃, with zero-point terms added, r²SCAN+rVV10 was off by 0.27 eV on average (31% of their mean size), and too low in 2. On the same structures the error was 0.26 eV (30%) in HSE06-D3(BJ), 0.28 eV (33%) in rev-vdW-DF2, 0.48 eV (56%) in RPBE. Of 5 differences over 0.3 eV between those cases, r²SCAN+rVV10 had the right sign in 3, and was off by 0.45 eV (55%) on average. One reference was measured in supercritical CO₂, and one is our slope through two measured rates. No barrier of a metal precursor, or on a nitride, was checked. As a rough test of energies, one molecule's ligand exchanges in r²SCAN+rVV10 released this share of a whole cycle's measured heat, which includes the film's condensation: 72% for Al₂O₃. RPBE has no dispersion term, so can put a state that dispersion binds, as it does a large adsorbed molecule, far too high. The methods' agreement is therefore also counted without it."], "members": [{"member": "Al", "note": "It lies at whichever site of one amorphous patch its own search chose, so a difference from another member can be that of their sites.", "r²SCAN+rVV10": -0.13, "HSE06-D3(BJ)": 0.13, "rev-vdW-DF2": 0.02, "RPBE": 0.7}, {"member": "Ga", "note": "Its own record lists a doubt. It lies at whichever site of one amorphous patch its own search chose, so a difference from another member can be that of their sites.", "r²SCAN+rVV10": 0.36, "HSE06-D3(BJ)": 0.55, "rev-vdW-DF2": 0.48, "RPBE": 0.97, "ωB97M-V": 0.62}], "agreement": {"margin": 0.03, "all methods but RPBE": {"on_each_member's_sign": {"agree": 1, "disagree": 1}, "on_each_pair's_order": {"agree": 1, "disagree": 0}}, "all methods": {"on_each_member's_sign": {"agree": 1, "disagree": 1}, "on_each_pair's_order": {"agree": 1, "disagree": 0}}, "HSE06-D3(BJ) against r²SCAN+rVV10": {"on_each_member's_sign": {"agree": 1, "disagree": 1}, "on_each_pair's_order": {"agree": 1, "disagree": 0}, "mean_difference": 0.225, "mean_absolute_difference_as_percent_of_the_mean_size": 91.8, "mean_absolute_difference_in_changes_between_members_as_percent_of_their_mean_size": 14.3}, "rev-vdW-DF2 against r²SCAN+rVV10": {"on_each_member's_sign": {"agree": 1, "disagree": 0, "too_close_to_tell": 1}, "on_each_pair's_order": {"agree": 1, "disagree": 0}, "mean_difference": 0.135, "mean_absolute_difference_as_percent_of_the_mean_size": 55.1, "mean_absolute_difference_in_changes_between_members_as_percent_of_their_mean_size": 6.1}, "RPBE against r²SCAN+rVV10": {"on_each_member's_sign": {"agree": 1, "disagree": 1}, "on_each_pair's_order": {"agree": 1, "disagree": 0}, "mean_difference": 0.72, "mean_absolute_difference_as_percent_of_the_mean_size": 293.9, "mean_absolute_difference_in_changes_between_members_as_percent_of_their_mean_size": 44.9}}}, {"quantity": "the adsorption energy, in eV", "methods_and_checks": ["Plane-wave PAW DFT on slabs in the DFT code, with no zero-point terms. A learned potential proposed the structures, r²SCAN+rVV10 converged them, and any other method is a single point on those. This sort of step missed our check against measurements. Against 4 measured apparent activation energies, of silanes with silica's OH and of water with Al–CH₃, with zero-point terms added, r²SCAN+rVV10 was off by 0.27 eV on average (31% of their mean size), and too low in 2. On the same structures the error was 0.26 eV (30%) in HSE06-D3(BJ), 0.28 eV (33%) in rev-vdW-DF2, 0.48 eV (56%) in RPBE. Of 5 differences over 0.3 eV between those cases, r²SCAN+rVV10 had the right sign in 3, and was off by 0.45 eV (55%) on average. One reference was measured in supercritical CO₂, and one is our slope through two measured rates. No barrier of a metal precursor, or on a nitride, was checked. As a rough test of energies, one molecule's ligand exchanges in r²SCAN+rVV10 released this share of a whole cycle's measured heat, which includes the film's condensation: 72% for Al₂O₃. RPBE has no dispersion term, so can put a state that dispersion binds, as it does a large adsorbed molecule, far too high. The methods' agreement is therefore also counted without it."], "members": [{"member": "Al", "note": "It lies at whichever site of one amorphous patch its own search chose, so a difference from another member can be that of their sites.", "r²SCAN+rVV10": -0.82, "HSE06-D3(BJ)": -0.7, "rev-vdW-DF2": -0.68, "RPBE": -0.15}, {"member": "Ga", "note": "Its own record lists a doubt. In its adsorbed state a bond of the surface's own has already changed. It lies at whichever site of one amorphous patch its own search chose, so a difference from another member can be that of their sites.", "r²SCAN+rVV10": -0.89, "HSE06-D3(BJ)": -0.8, "rev-vdW-DF2": -0.73, "RPBE": -0.2, "ωB97M-V": -0.83}], "agreement": {"margin": 0.03, "all methods but RPBE": {"on_each_member's_sign": {"agree": 2, "disagree": 0}, "on_each_pair's_order": {"agree": 1, "disagree": 0}}, "all methods": {"on_each_member's_sign": {"agree": 2, "disagree": 0}, "on_each_pair's_order": {"agree": 1, "disagree": 0}}, "HSE06-D3(BJ) against r²SCAN+rVV10": {"on_each_member's_sign": {"agree": 2, "disagree": 0}, "on_each_pair's_order": {"agree": 1, "disagree": 0}, "mean_difference": 0.105, "mean_absolute_difference_as_percent_of_the_mean_size": 12.3, "mean_absolute_difference_in_changes_between_members_as_percent_of_their_mean_size": 42.9}, "rev-vdW-DF2 against r²SCAN+rVV10": {"on_each_member's_sign": {"agree": 2, "disagree": 0}, "on_each_pair's_order": {"agree": 1, "disagree": 0}, "mean_difference": 0.15, "mean_absolute_difference_as_percent_of_the_mean_size": 17.5, "mean_absolute_difference_in_changes_between_members_as_percent_of_their_mean_size": 28.6}, "RPBE against r²SCAN+rVV10": {"on_each_member's_sign": {"agree": 2, "disagree": 0}, "on_each_pair's_order": {"agree": 1, "disagree": 0}, "mean_difference": 0.68, "mean_absolute_difference_as_percent_of_the_mean_size": 79.5, "mean_absolute_difference_in_changes_between_members_as_percent_of_their_mean_size": 28.6}}}, {"quantity": "the reaction energy, in eV", "methods_and_checks": ["Plane-wave PAW DFT on slabs in the DFT code, with no zero-point terms. A learned potential proposed the structures, r²SCAN+rVV10 converged them, and any other method is a single point on those. This sort of step missed our check against measurements. Against 4 measured apparent activation energies, of silanes with silica's OH and of water with Al–CH₃, with zero-point terms added, r²SCAN+rVV10 was off by 0.27 eV on average (31% of their mean size), and too low in 2. On the same structures the error was 0.26 eV (30%) in HSE06-D3(BJ), 0.28 eV (33%) in rev-vdW-DF2, 0.48 eV (56%) in RPBE. Of 5 differences over 0.3 eV between those cases, r²SCAN+rVV10 had the right sign in 3, and was off by 0.45 eV (55%) on average. One reference was measured in supercritical CO₂, and one is our slope through two measured rates. No barrier of a metal precursor, or on a nitride, was checked. As a rough test of energies, one molecule's ligand exchanges in r²SCAN+rVV10 released this share of a whole cycle's measured heat, which includes the film's condensation: 72% for Al₂O₃. RPBE has no dispersion term, so can put a state that dispersion binds, as it does a large adsorbed molecule, far too high. The methods' agreement is therefore also counted without it."], "members": [{"member": "Al", "note": "It lies at whichever site of one amorphous patch its own search chose, so a difference from another member can be that of their sites.", "r²SCAN+rVV10": -1.84, "HSE06-D3(BJ)": -1.7, "rev-vdW-DF2": -1.79, "RPBE": -1.95}, {"member": "Ga", "note": "Its own record lists a doubt. It lies at whichever site of one amorphous patch its own search chose, so a difference from another member can be that of their sites.", "r²SCAN+rVV10": -1.24, "HSE06-D3(BJ)": -1.07, "rev-vdW-DF2": -1.15, "RPBE": -1.35, "ωB97M-V": -1.09}], "agreement": {"margin": 0.03, "all methods but RPBE": {"on_each_member's_sign": {"agree": 2, "disagree": 0}, "on_each_pair's_order": {"agree": 1, "disagree": 0}}, "all methods": {"on_each_member's_sign": {"agree": 2, "disagree": 0}, "on_each_pair's_order": {"agree": 1, "disagree": 0}}, "HSE06-D3(BJ) against r²SCAN+rVV10": {"on_each_member's_sign": {"agree": 2, "disagree": 0}, "on_each_pair's_order": {"agree": 1, "disagree": 0}, "mean_difference": 0.155, "mean_absolute_difference_as_percent_of_the_mean_size": 10.1, "mean_absolute_difference_in_changes_between_members_as_percent_of_their_mean_size": 5.0}, "rev-vdW-DF2 against r²SCAN+rVV10": {"on_each_member's_sign": {"agree": 2, "disagree": 0}, "on_each_pair's_order": {"agree": 1, "disagree": 0}, "mean_difference": 0.07, "mean_absolute_difference_as_percent_of_the_mean_size": 4.5, "mean_absolute_difference_in_changes_between_members_as_percent_of_their_mean_size": 6.7}, "RPBE against r²SCAN+rVV10": {"on_each_member's_sign": {"agree": 2, "disagree": 0}, "on_each_pair's_order": {"agree": 1, "disagree": 0}, "mean_difference": -0.11, "mean_absolute_difference_as_percent_of_the_mean_size": 7.1, "mean_absolute_difference_in_changes_between_members_as_percent_of_their_mean_size": 0.0}}}]}